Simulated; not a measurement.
{"formula": "K5AuO2Br2", "space_group": "Pbam", "property": "spin–orbit splittings at the band edges", "method": {"name": "r²SCAN with spin–orbit coupling", "program": "dft", "known_error": "In our tests on 11 semiconductors with no atom heavier than tellurium, r²SCAN's split-off energies were typically 5% under the measured ones (in Carrier and Wei, arXiv:cond-mat/0403409), while its gaps are usually too narrow, and its spin splittings have had only one test against measurement (Sakano et al., arXiv:1205.3005)."}, "notes": ["The bands, and so the gap, were made self-consistent with spin–orbit coupling, with no atom moved.", "The crystal has an inversion, which with time reversal keeps every level twofold, so no band's spins are split.", "Coordinates of k are in the reciprocal axes of the conventional cell.", "The remaining notes are on the crystal's structure and ground state.", "In our tests on compounds of Rh, Ir, Pd, Pt or Au with oxygen or a halogen, the gap in r²SCAN+rVV10 was typically 30 to 50% narrower than HSE06's, which may itself be too wide."], "caution": "Some of these results are doubtful; see the notes after them.", "values": {"r²SCAN_gap_without_the_coupling_eV": 2.57, "r²SCAN_gap_with_the_coupling_eV": 2.48, "valence_top_at": "near k = (0.42, 0, 0)", "conduction_bottom_at": "Γ", "valence_spin_splitting_meV": 0, "valence_spin_splitting_coefficient_α_eV_Å": 0, "conduction_spin_splitting_meV": 0, "conduction_spin_splitting_coefficient_α_eV_Å": 0}, "structure": {"cell": {"a": 7.007, "b": 13.632, "c": 5.312}, "sites": [["K", "2a", 0, 0, 0], ["K", "4g", 0.1063, 0.2653, 0], ["K", "4h", 0.1784, 0.604, 0.5], ["Au", "2c", 0, 0.5, 0], ["O", "4g", 0.1863, 0.6123, 0], ["Br", "4h", 0.146, 0.8528, 0.5]], "relaxed_in": "r²SCAN+rVV10", "starting_structure": "a guess, made by putting other elements into another crystal's structure, and relaxing or resizing it with learned potentials"}, "ground_state": {"method": "r²SCAN+rVV10", "program": "dft", "energy_above_hull_meV_per_atom": 0, "magnetic_order": "none"}, "notes_on_the_results": {"notes": ["Without the coupling, the valence edge at Γ has three levels within 138 meV. With it, the second pair of levels there lies 60 meV lower than the first, and the third 278 meV lower. The closest fit to one threefold level has a split-off energy of 228 meV. That doesn't count as a value, since without the coupling another level lies only 131 meV beyond them, and may be among those pairs.", "Without the coupling, the conduction edge isn't a threefold level that lies clear of the other bands, so it gets no split-off energy."]}, "run_times": {"this_property": ["r²SCAN single point, 2 runs (20 atoms): 34 s (24 k-points) and 68 s (80 k-points) on 4 vCPUs (Intel Xeon).", "r²SCAN single point with band energies (20 atoms, 24 k-points, bands at 43 k-points): 30 s on 16 vCPUs (Intel Xeon).", "r²SCAN single point with band energies (20 atoms, 24 k-points, bands at 12 k-points): 24 s on 4 vCPUs (Intel Xeon).", "r²SCAN+SOC single point with band energies (20 atoms, 24 k-points, with a search for the band edges over many further k-points): 48 s on 16 vCPUs (Intel Xeon).", "Together these used 29 vCPU-minutes."]}}